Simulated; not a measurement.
{"formula": "TlPa2S5", "space_group": "I4/mcm", "property": "magnetic ground state among collinear orders", "method": {"name": "r²SCAN+rVV10", "program": "dft", "known_error": "On compounds of Ce, Yb and the actinides in our tests, it told rightly whether a magnet has a net moment or is an antiferromagnet in 29 of 41, and gave moments to 30 of 43 that have no magnetic order. Its competing phases and elements may have used any of our builds. Put on one zero, their energies agreed within 0.13 meV per atom in nine of ten, but about one magnetic run in fifty ended in another state."}, "notes": ["The moments are spins alone, and a site's is that within a sphere whose radius is about 0.4 of its atom's shortest bond.", "The values with spin–orbit coupling rest on a further run, with no atom moved and the spins started along c. All the others leave it out.", "Few compounds of Pa have been made, so a missing competing phase is likelier than usual.", "A partly filled 5f shell has several states in r²SCAN, and a calculation can end in one that is up to 0.1 eV per atom above the lowest, with another gap and another ranking of the magnetic orders.", "The moments on protactinium are the spins alone, without the orbital moment, which opposes the spin and is usually as large or larger. The real moments on protactinium, and their order, may be quite different, or they may vanish.", "r²SCAN puts the filled 5f levels of protactinium too high and the empty ones too low, so the real gap may be much wider than r²SCAN's.", "With spin–orbit coupling a gap in r²SCAN+rVV10 is usually too narrow, so it needn't be nearer the real one than the gap without."], "caution": "Some of these results are doubtful; see the notes after them.", "structure": {"cell": {"a": 7.529, "c": 13.556}, "sites": [["Tl", "4a", 0, 0, 0.25], ["Pa", "8h", 0.1591, 0.6591, 0], ["S", "4c", 0, 0, 0], ["S", "16l", 0.1457, 0.6457, 0.3758]], "relaxed_in": "r²SCAN+rVV10", "starting_structure": "a guess, made by putting other elements into another crystal's structure, and relaxing or resizing it with learned potentials"}, "values": {"magnetic_order": "ferromagnetic", "kind_of_order_is_decided_in_this_method": false, "net_moment_μB_per_formula_unit": 1.0, "magnetisation_T": 0.061, "site_moments_μB": {"Pa": 0.4}, "with_spin_orbit": {"sizes_of_spin_moments_μB": {"Pa": 0.38}, "net_spin_moment_μB_per_formula_unit": 0.98}, "without_it_on_the_same_k_points": {"sizes_of_spin_moments_μB": {"Pa": 0.4}, "net_spin_moment_μB_per_formula_unit": 1.0}, "list_of_orders": [{"order": "spins opposed in half of the Pa–Pa pairs at 4.01 Å, all at 5.67 Å, half at 7.05 Å and none at 7.19 Å", "energy_meV_per_magnetic_atom": -0.2}, {"order": "spins opposed in half of the Pa–Pa pairs at 4.01 Å, all at 5.67 Å, half at 7.05 Å and all at 7.19 Å", "energy_meV_per_magnetic_atom": -0.2}, {"order": "parallel spins", "energy_meV_per_magnetic_atom": 0}, {"order": "spins opposed in none of the Pa–Pa pairs at 4.01 Å, none at 5.67 Å, all at 7.05 Å and all at 7.19 Å", "energy_meV_per_magnetic_atom": 0.1}]}, "ground_state": {"method": "r²SCAN+rVV10", "program": "dft", "energy_above_hull_meV_per_atom": 0}, "notes_on_the_results": {"notes": ["By their coarse meshes of k-points, the list's energies can be several meV off.", "The lowest orders that were compared lie within 1 meV per magnetic atom of each other, so in this method the crystal would order only below about 10 K, if at all, unless other pairs of spins couple more strongly.", "The magnetic order is undecided, since the lowest states are too close to rank with confidence. One of them has opposed spins and no net moment, and the values are for another. The pairs that S bridges at over 140° are Pa–S–Pa at 5.67 Å (180°).", "No state is clearly lower than this one, of those found from 11 collinear starts. The list's distances and energies, per Pa, are from rougher runs with fewer k-points, on the structure relaxed from parallel spins. With the two compared states relaxed and with the full k-points, the best other state lies 0.3 meV per Pa lower. That is so slight that parallel spins are shown by convention. The gap depends on the order: in r²SCAN+rVV10 and on the same k-points, another state, with opposed spins and no net moment, has a gap that is 0.07 eV wider. The list leaves out further states, from +0.5 up."]}}